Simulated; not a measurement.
{"formula": "AlSiP3", "space_group": "Pnma", "property": "point defect", "of": {"defect": "O on P's site", "site": ["P", "4c", 0.1136, 0.25, 0.0878]}, "method": {"name": "HSE06 supercell at one k-point, with the atoms held where r²SCAN left them after a search in PBEsol, and corrected for its size", "program": "VASP 6.6.1, with our DFT code for the band gap and the permittivities, and pydefect 0.10.1 for the correction", "known_error": "Twenty donors' levels were 0.13 eV from measured ones on average, but the eight deeper than 0.1 eV were 0.3 off and the worst 1.2."}, "notes": ["Charges from +1 to −1 were calculated, in a supercell of 80 atoms whose images lie 11.8 Å apart. There, at one mean-value k-point, away from Γ, VASP relaxed twelve defect structures with PBEsol, and then, with r²SCAN, the best at each charge that the defect held. A relaxation stops, often at its first step in the second functional, once it is predicted to gain under 4 meV more in the first or 8 meV in the second, and that gain is counted. One that runs out of steps may have up to 50 meV left. The size correction (after Kumagai and Oba) uses a static permittivity of 15 to 22 by axis. Of two sites it is on the one that is lowest at a charge of +1, by 0.61 eV in PBEsol. Its other charges were started only there, and on another site its levels may differ.", "Only the nearest neighbours are listed, so longer bonds may be left out.", "A shallow level's depth isn't the hybrid's own, since the model takes its mass and permittivity from the study in r²SCAN."], "caution": "Some of these results are doubtful; see the notes after them.", "structure": {"cell": {"a": 5.886, "b": 9.886, "c": 6.114}, "sites": [["Al", "4a", 0, 0, 0], ["Si", "4c", 0.0001, 0.25, 0.4378], ["P", "4c", 0.1136, 0.25, 0.0878], ["P", "8d", 0.1101, 0.0588, 0.6068]], "relaxed_in": "r²SCAN", "starting_structure": "a measured one from the Crystallography Open Database"}, "values": {"host_band_gap_eV": 0.87, "stable_charges": [1, 0], "transition_levels": [{"charges": "+1/0", "above_valence_band_eV": 0.86, "below_conduction_band_eV": 0.01, "kind": "shallow donor"}]}, "ground_state": {"method": "r²SCAN", "program": "our DFT code", "energy_above_hull_meV_per_atom": 12, "magnetic_order": "none"}, "notes_on_the_results": {"notes": ["VASP then ran HSE06 on four of the defect's structures and on the perfect cell, with the atoms held. Those are the states that were stable in r²SCAN or might become so, and the hybrid hasn't tested any other charge. The valence-band top is the perfect cell's highest level, moved by r²SCAN's step from its k-point to the true top, and the gap of 0.9 eV is HSE06's by our DFT code.", "As the Fermi level rises through the gap, the defect's charge goes from +1 to 0. (+1/0) is shallow: no deeper state of its electron was found, and a hydrogen-like model with a calculated band mass of 0.31 free-electron masses binds it by roughly 0.014 eV. No negative state was found to be stable in the gap (though the crossing (+1/−1) lies only 0.09 eV inside the conduction band).", "Counting from the valence-band top, the study from r²SCAN's energies, in the same gap, has (+1/0) shallow, about 0.014 eV from the conduction-band bottom by a hydrogen-like model.", "At a charge of +1, it has 2 Si at 1.72 Å, where P had 2 Si at 2.24 to 2.28 Å and 2 Al at 2.62 Å (of which 2 Al are now 3.20 to 3.23 Å away), and lies 0.6 Å off the site.", "These further numbers aren't settled. Another state at a charge of 0 isn't counted, since some of the charge is in a band. If it is counted, then by HSE06's own states, at +1, 0 and −1, (+1/0) lies 0.32 eV inside the conduction band. The energy of so spread an electron depends on the cell. At its one k-point, the perfect crystal's lowest empty level lies 0.56 eV above the conduction-band bottom, and the electron gains up to 0.09 eV by exchange with itself.", "The remaining notes are on the crystal's structure and ground state.", "At its size, the gap in r²SCAN is typically 20 to 40% too narrow, by our tests, and can be under half the real one."]}, "run_times": {"this_property": ["Our DFT code, r²SCAN single point (20 atoms, 36 k-points): 7 s on 4 vCPUs (AMD EPYC).", "Our DFT code, HSE06 single point with band energies (20 atoms, 75 k-points, bands at 6 k-points): 4.6 min on 16 vCPUs (AMD EPYC).", "Our DFT code, r²SCAN single point with band energies (20 atoms, 75 k-points, bands at 4 k-points): 11 s on 4 vCPUs (AMD EPYC).", "Our DFT code, r²SCAN DFPT Γ-point phonons, permittivity and Born charges with their ground state (20 atoms, 48 k-points, 280-point k-mesh for the density and further k-points of its own for the field's response): 88 s on 16 vCPUs (AMD EPYC).", "pydefect, finite-size charge corrections, 13 runs: 1 to 3 s each on 4 vCPUs (AMD EPYC), summing to 31 s.", "Its runs, timed or not, include those on the perfect crystal, and the semilocal search for the defect's structures."]}}